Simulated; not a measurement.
{"formula": "ZnGaAlTe3Se", "space_group": "P1", "property": "piezoelectric response", "method": {"name": "r²SCAN+rVV10, from the Berry phases and stresses of strained cells, the Born charges and the vibrations at Γ, at 0 K, with the response to a field in r²SCAN", "program": "dft", "known_error": "In our tests of r²SCAN on three crystals like wurtzite, d₃₃ was 2 to 20% from the measured one, and a soft crystal's coefficients, or those whose electrons' and atoms' parts largely cancel, can be much further off."}, "notes": ["The coefficients are the independent ones of one domain, in Voigt's notation, with x along a and y in the plane of a and b. e is for a held strain, and d for a free crystal. Both change sign in the inverted crystal.", "The values leave out spin–orbit coupling.", "The remaining notes are on the crystal's structure and ground state.", "The gap in r²SCAN+rVV10 is typically 20 to 30% too narrow, by our tests.", "With spin–orbit coupling a gap in r²SCAN+rVV10 is usually too narrow, so it needn't be nearer the real one than the gap without."], "caution": "Some of these results are doubtful; see the notes after them.", "values": {"largest_longitudinal_e_C_per_m2": 0.1, "largest_longitudinal_d_pC_per_N": 1.5, "largest_shear_d_pC_per_N": 3.0, "size_of_hydrostatic_d_pC_per_N": 0.4, "largest_longitudinal_g_mV_m_per_N": 16.8, "largest_thickness_coupling_k2_percent": 0.1, "largest_shear_thickness_coupling_k2_percent": 0.2, "largest_clamped_film_e31f_C_per_m2": 0.07, "largest_harvesting_figure_GPa": 0.06, "e_C_per_m2": {"e11": -0.01, "e12": 0.01, "e13": 0.01, "e14": -0.05, "e15": -0.05, "e16": 0.0, "e21": 0.0, "e22": 0.03, "e23": 0.02, "e24": 0.0, "e25": -0.05, "e26": -0.01, "e31": -0.01, "e32": 0.01, "e33": -0.02, "e34": 0.01, "e35": 0.0, "e36": -0.06}, "d_pC_per_N": {"d11": -0.7, "d12": 0.4, "d13": 0.3, "d14": -1.6, "d15": -1.4, "d16": 0.1, "d21": -0.5, "d22": 0.9, "d23": 0.0, "d24": -0.1, "d25": -1.6, "d26": -0.4, "d31": 0.0, "d32": 0.7, "d33": -0.6, "d34": 0.3, "d35": 0.0, "d36": -2.0}}, "structure": {"cell": {"a": 5.88, "b": 5.888, "c": 7.097, "alpha": 114.34, "beta": 113.47, "gamma": 90.9}, "sites": [["Zn", "1a", 0, 0, 0], ["Ga", "1a", 0.7545, 0.2795, 0.5137], ["Al", "1a", 0.5208, 0.5218, 0.9972], ["Te", "1a", 0.1401, 0.1224, 0.7361], ["Te", "1a", 0.3795, 0.8783, 0.2717], ["Te", "1a", 0.9107, 0.4169, 0.2707], ["Se", "1a", 0.6247, 0.6392, 0.7482]], "relaxed_in": "r²SCAN+rVV10", "starting_structure": "a calculated one from the Open Quantum Materials Database"}, "ground_state": {"method": "r²SCAN+rVV10", "program": "dft", "energy_above_hull_meV_per_atom": 27, "magnetic_order": "none"}, "notes_on_the_results": {"notes": ["Elastic constants, with the atoms free and no field: C₁₁ = 58.9, C₁₂ = 27.5, C₁₃ = 30.8, C₂₂ = 57.1, C₂₃ = 30.5, C₃₃ = 60.6, C₄₄ = 33.0, C₅₅ = 33.0 and C₆₆ = 31.7 GPa, among others.", "The longitudinal e is largest in size along (x, y, z) = (−0.58, −0.50, 0.64), at −0.10 C/m². Of that, +0.54 comes from the electrons with the atoms held, and −0.64 from the atoms' shifts.", "A plate's most nearly longitudinal thickness vibration has a coupling k² of up to 0.1%, with the plate's normal along (x, y, z) = (−0.55, −0.52, 0.65). Along it, the static permittivity with the cell held is 10.4, and the stiffness against stretching is 85 GPa. A shear thickness vibration's k² is up to 0.2%, with the normal along (x, y, z) = (0.44, 0.83, 0.33). Its motion is along (x, y, z) = (−0.59, 0.67, −0.45), with an e of 0.05 C/m² in size and a stiffness at zero field of 17.5 GPa. The static permittivity along that normal is 10.3.", "In a film that its substrate holds in the plane, the transverse coefficient e₃₁,f, which is the charge on its faces for a stretch in the plane, is up to 0.07 C/m² in size, with the film's normal along (x, y, z) = (0.67, 0.48, 0.57). With that normal, e₃₁,f is +0.07 C/m² for a stretch along (x, y, z) = (−0.38, 0.88, −0.29), against +0.06 for one across that. Of the +0.07, −0.38 comes from the electrons with the atoms held, and +0.45 from the atoms' shifts, to which the vibration at 192 cm⁻¹ (49% Ga, 30% Te and 12% Se, by kinetic energy) gives +0.27. The harvesting figure e₃₁,f²/ε is up to 0.06 GPa, with the normal along (x, y, z) = (0.68, 0.48, 0.56), where the film's relative permittivity is 10.4.", "In size, the largest longitudinal d is 1.5 pC/N, along (x, y, z) = (0.77, 0.37, 0.52). The largest voltage coefficient g of a plate with electrodes on its faces, which is d over the free crystal's permittivity, both along its normal, is 16.8 mV m/N, along (x, y, z) = (0.78, 0.37, 0.51). The largest shear coefficient of any cut is 3.0 pC/N in size, with the field along (x, y, z) = (0.80, 0.59, −0.08), and the shear in a plane that contains the field. The hydrostatic coefficient, which is the polarisation that an equal pressure on all sides gives, is 0.4 pC/N in size.", "The electrons' and the atoms' parts largely cancel, so e and the figures that follow from it are rough.", "A run warned that its k-mesh is coarse for the Berry phase, since the states at two neighbouring points overlap by only 0.79. So e and the figures that follow from it may be off, by an amount that we haven't tested."]}, "run_times": {"this_property": ["r²SCAN+rVV10 finite-difference Γ-point phonons with their ground state (7 atoms, 96 k-points): 2.1 min on 16 vCPUs (AMD EPYC).", "r²SCAN DFPT permittivity and Born charges with their ground state (7 atoms, 96 k-points, 180-point k-mesh for the density and further k-points of its own for the field's response): 63 s on 16 vCPUs (AMD EPYC).", "r²SCAN+rVV10 single point with Berry-phase polarisation, 13 runs (7 atoms, 100 k-points): 40 to 73 s each on 4 vCPUs (Intel Xeon), summing to 12 min.", "Together these used 1.7 vCPU-hours."]}}